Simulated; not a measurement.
{"formula": "Pd3CuAu12", "space_group": "P4/mmm", "property": "orbital make-up of the electronic states", "method": {"name": "r²SCAN, with Löwdin's projections of the states", "program": "our DFT code", "known_error": "In our tests on 61 crystals, our DFT code and VASP agreed within 0.05 eV on a centre and 1 point on a share nine times in ten, but another choice of orbitals often changes a share by 10 to 60% of itself, and typically moves a centre by 0.1 eV, or by 0.3 for an early metal's d and 0.7 for a metal's p."}, "notes": ["Our DFT code projects the states on free atoms' orbitals, made orthogonal by Löwdin's method, and our own script averages over energy, so counts and shares are approximate.", "A shell's centre is the mean energy of the middle 80% of its filled states, over all its element's atoms, and its marks are the means around their 10% and 90% points. Its count includes its share of the bonds, so a formally empty shell has one too.", "Energies are from the Fermi level, and states are counted down to −12 eV. A shell may have gaps between its marks, so its centre is a mean and needn't be a level. Weight in a distant band can pull a mark far out, and the centre too.", "Densities of states are of both spins, and are converged to about 5%, except beside narrow peaks and in dips. Those at the Fermi level are averaged over about 0.1 eV, so beside a steep edge they take in its tail.", "These states are calculated without spin–orbit coupling, which would split Au 5d."], "caution": "Some of these results are doubtful; see the notes after them.", "structure": {"cell": {"a": 4.061, "c": 16.161}, "sites": [["Pd", "1a", 0, 0, 0], ["Pd", "2g", 0, 0, 0.2524], ["Cu", "1b", 0, 0, 0.5], ["Au", "1c", 0.5, 0.5, 0], ["Au", "1d", 0.5, 0.5, 0.5], ["Au", "2h", 0.5, 0.5, 0.2525], ["Au", "4i", 0, 0.5, 0.1262], ["Au", "4i", 0, 0.5, 0.3788]], "relaxed_in": "r²SCAN", "starting_structure": "a calculated one from the Alexandria database"}, "values": {"filled_shells": {"Pd 4d": {"electrons_per_atom": 9.5, "centre_eV": -2.05, "lower_mark_eV": -4.9, "upper_mark_eV": -0.9}, "Cu 3d": {"electrons_per_atom": 9.8, "centre_eV": -2.24, "lower_mark_eV": -4.0, "upper_mark_eV": -1.6}, "Au 5d": {"electrons_per_atom": 9.8, "centre_eV": -4.22, "lower_mark_eV": -6.2, "upper_mark_eV": -1.9}}, "states_at_the_fermi_level_per_eV_per_atom": 0.35, "mean_states_per_eV_per_atom_in_ranges_from_the_fermi_level": {"−1.5 to 0 eV": 0.92, "−0.3 to 0 eV": 0.34, "0 to 0.3 eV": 0.3, "0 to 1.5 eV": 0.27}, "shares_at_the_fermi_level_percent": {"Au 5d": 30, "Pd 4d": 14, "Cu 3d": 1, "the rest": 55}, "states_at_the_fermi_level_per_eV_per_atom_of_its_element": {"Pd 4d": 0.25, "Cu 3d": 0.064, "Au 5d": 0.14}}, "ground_state": {"method": "r²SCAN", "program": "our DFT code", "energy_above_hull_meV_per_atom": 9, "magnetic_order": "none"}, "notes_on_the_results": {"notes": ["Within 1.5 eV of the Fermi level the density of states, per eV and atom and averaged over about 0.1 eV, is highest (2.20) at the lower end of that range. Within 1.5 eV of the Fermi level it is lowest (0.22) at +0.45 eV.", "The rest of the states lies in shells that aren't named, such as most elements' outer s, or in no orbital, as between the atoms. At the Fermi level it is so large that the named shells are a poor description. Most metals' empty p shells aren't projected on, so their neighbours' counts and shares take in part of that weight."]}, "run_times": {"this_property": ["Our DFT code, r²SCAN single point with density of states (16 atoms, 243 k-points, 1,024-point k-mesh for the density of states): 35 s on 16 vCPUs (AMD EPYC)."]}}